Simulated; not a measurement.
{"material": "amorphous Zn₆₄Sn₃₆ oxide", "family": "amorphous oxide semiconductors", "design": {"base": "Zn", "second": "Sn", "second_percent": 36, "third": null, "third_percent": 0, "fourth": null, "fourth_percent": 0}, "nominal_atomic_percent": {"O": 57.63, "Sn": 15.25, "Zn": 27.12}, "method": "One cell of this glass, which learned potentials quenched from the melt and DFT then relaxed. One cell's values scatter about the glass's. Springs kept the hot anions from pairing. So fast a quench leaves more disorder than a real glass has, and the composition may really crystallise or unmix. VASP then calculated the cells in r²SCAN+rVV10 at one k-point, without spin. A cell counts as relaxed if no force is over 0.15 eV/Å. A learned potential proposes how the ions follow a strain or a field, and directions in which it slides are pinned. That can leave one cell's modulus a fifth too high. The moduli are Voigt's averages, an upper bound. Neighbours are counted within 1.32 times the cation's usual distance to its three nearest anions, and their means are over the cations. The mean bond length averages each kind of bond's median. The formation energy is from the elements' crystals and molecules, whose runs had their own cutoff and k-meshes, with no correction. The electrons' responses are plain r²SCAN's. The spectrum is of independent electrons on a finer mesh, with the empty bands raised by HSE06's shift. Tauc's line is fitted where α is 30,000 to 200,000 per cm, and no gap is given where it ends well below the cells' lowest transitions. The index is at 633 nm, from ε∞ in a finite field, with that spectrum's dispersion.", "check_against_measurements": {"summary": "Against measurements on dense films and bulk glasses of oxides and oxynitrides, this method's mean error, and its root-mean-square error in a change, were: density 1% low and 5% (45 cases); Young's modulus 18% low and 21% (29 cases); index 1% high and 3% (34 cases); dielectric constant κ 3% low and 37% (76 cases); Tauc gap 13% low and 23% (31 cases, and 1 with no value). Over amorphous materials of all sorts, they were 1% high and 2% for 50 bond lengths, and 1% high and 13% for 53 coordination numbers. No formation energy or thermal conductivity was compared.", "properties": {"density": {"bar": "met", "least_change_taken_as_resolved": "12%"}, "Young's modulus": {"bar": "missed, with an error in a change of 21% (23% among films), against a bar of 11% and 64% for predicting no change", "least_change_taken_as_resolved": "26%"}, "refractive index": {"bar": "missed, with an error in a change of 4.1% among films, against a bar of 3.5% and 19% for predicting no change", "least_change_taken_as_resolved": "7%"}, "dielectric constant κ": {"bar": "missed, with an error in a change of 37% (45% among films), against a bar of 15% and 90% for predicting no change", "least_change_taken_as_resolved": "57%"}, "mean bond length": {"bar": "missed, with an error in a change of 2.7% among films, against a bar of 2% and 22% for predicting no change", "least_change_taken_as_resolved": "4%"}, "mean coordination number": {"bar": "missed, with an error in a change of 13% (15% among films), against a bar of 10% and 69% for predicting no change", "least_change_taken_as_resolved": "17%"}}}, "atoms_in_the_cell": {"O": 57, "Sn": 15, "Zn": 27}, "density_g_per_cm3": 6.211, "youngs_modulus_gpa": 110.647, "mean_coordination": 5.0, "mean_bond_length_angstrom": 2.024, "formation_energy_ev_per_atom": -1.654, "bulk_modulus_gpa": 119.182, "shear_modulus_gpa": 41.124, "failures": [], "structure_from_the_learned_potential": {"cubic_cell_side_angstrom": 10.616, "positions_angstrom": {"O": [[5.026, 4.802, 3.026], [1.304, 7.49, 5.781], [1.412, 9.729, 3.322], [1.228, 0.927, 1.042], [8.213, 7.123, 10.23], [6.858, 4.329, 8.158], [9.99, 2.053, 4.639], [2.322, 4.603, 4.415], [6.994, 7.613, 2.355], [4.122, 6.466, 6.347], [7.13, 0.679, 9.703], [9.165, 7.921, 5.57], [7.286, 1.037, 4.79], [9.524, 6.315, 7.971], [8.932, 3.365, 10.13], [1.883, 6.92, 2.75], [10.158, 4.749, 5.19], [6.412, 6.523, 4.925], [6.407, 9.051, 4.535], [2.649, 9.024, 0.553], [4.75, 0.343, 5.628], [10.544, 8.933, 0.459], [2.318, 2.334, 6.855], [3.779, 3.823, 9.399], [9.449, 9.725, 3.59], [4.667, 3.727, 5.949], [6.123, 5.399, 0.371], [10.416, 3.365, 7.414], [0.759, 10.556, 6.366], [6.089, 2.667, 0.525], [1.152, 8.527, 8.63], [4.122, 10.395, 2.497], [1.665, 5.46, 7.668], [8.023, 4.564, 2.443], [5.453, 2.295, 3.433], [5.437, 1.675, 8.009], [3.632, 8.999, 7.034], [9.194, 1.337, 1.659], [4.551, 7.722, 1.67], [6.901, 10.498, 2.268], [2.647, 1.707, 4.161], [1.005, 3.516, 9.85], [9.502, 6.861, 2.765], [3.103, 5.408, 0.825], [6.459, 6.898, 7.503], [3.432, 6.733, 9.096], [0.279, 3.915, 2.024], [0.11, 0.844, 9.284], [3.288, 3.084, 1.985], [3.998, 7.888, 4.202], [7.384, 3.964, 5.399], [0.486, 6.204, 10.398], [6.569, 9.457, 7.227], [5.515, 9.171, 10.066], [8.304, 1.562, 7.254], [9.003, 9.125, 8.408], [2.974, 0.447, 8.98]], "Sn": [[5.26, 8.218, 6.085], [5.376, 6.723, 3.193], [2.932, 8.706, 2.549], [3.843, 3.298, 4.093], [6.011, 5.138, 6.46], [8.226, 8.19, 3.853], [6.512, 0.746, 6.601], [10.505, 2.512, 0.635], [9.055, 3.112, 6.014], [1.477, 10.122, 10.007], [10.041, 7.676, 9.44], [2.217, 5.174, 9.654], [2.496, 7.384, 7.455], [5.612, 0.307, 3.774], [4.598, 4.02, 0.69]], "Zn": [[2.708, 1.196, 2.287], [4.019, 2.971, 7.675], [1.976, 4.766, 2.28], [10.302, 6.391, 6.168], [7.191, 2.509, 8.932], [9.85, 0.151, 7.659], [8.791, 0.949, 3.593], [8.104, 7.859, 7.156], [4.061, 7.883, 10.379], [6.772, 3.675, 3.56], [1.383, 4.133, 6.19], [1.213, 2.189, 8.406], [4.907, 0.322, 9.389], [2.926, 0.22, 6.896], [5.976, 9.14, 1.321], [0.416, 7.227, 1.554], [7.266, 9.437, 9.23], [10.546, 10.201, 2.006], [0.444, 9.172, 4.981], [9.769, 4.847, 3.301], [6.837, 5.992, 9.269], [9.878, 4.581, 8.882], [7.36, 1.128, 0.898], [1.118, 1.439, 5.183], [8.12, 6.356, 1.366], [2.572, 6.511, 4.643], [7.535, 3.965, 0.682]]}}, "structure_relaxed_by_dft": {"cubic_cell_side_angstrom": 10.602, "positions_angstrom": {"O": [[5.019, 4.785, 3.02], [1.307, 7.479, 5.775], [1.416, 9.732, 3.33], [1.222, 0.92, 1.039], [8.197, 7.118, 10.221], [6.821, 4.331, 8.157], [9.979, 2.049, 4.634], [2.318, 4.594, 4.401], [6.989, 7.604, 2.351], [4.122, 6.458, 6.336], [7.107, 0.667, 9.689], [9.159, 7.912, 5.56], [7.272, 1.057, 4.784], [9.508, 6.309, 7.955], [8.917, 3.362, 10.111], [1.88, 6.923, 2.751], [10.156, 4.737, 5.188], [6.42, 6.514, 4.905], [6.405, 9.048, 4.532], [2.647, 9.014, 0.556], [4.742, 0.329, 5.619], [10.522, 8.918, 0.456], [2.321, 2.333, 6.834], [3.776, 3.824, 9.388], [9.433, 9.716, 3.589], [4.67, 3.726, 5.928], [6.118, 5.399, 0.391], [10.406, 3.353, 7.418], [0.756, 10.542, 6.371], [6.075, 2.663, 0.486], [1.154, 8.508, 8.625], [4.127, 10.381, 2.484], [1.661, 5.451, 7.658], [8.011, 4.549, 2.447], [5.448, 2.286, 3.416], [5.42, 1.674, 7.993], [3.622, 8.992, 7.03], [9.182, 1.341, 1.651], [4.54, 7.709, 1.669], [6.903, 10.478, 2.265], [2.658, 1.688, 4.15], [1.013, 3.503, 9.83], [9.491, 6.845, 2.77], [3.097, 5.412, 0.829], [6.445, 6.901, 7.496], [3.434, 6.717, 9.082], [0.277, 3.907, 2.008], [0.101, 0.846, 9.282], [3.285, 3.071, 1.971], [4.0, 7.885, 4.201], [7.383, 3.978, 5.41], [0.479, 6.188, 10.383], [6.566, 9.452, 7.216], [5.509, 9.143, 10.05], [8.299, 1.558, 7.247], [8.994, 9.112, 8.395], [2.971, 0.45, 8.98]], "Sn": [[5.246, 8.231, 6.073], [5.372, 6.706, 3.18], [2.928, 8.702, 2.553], [3.836, 3.287, 4.082], [5.999, 5.148, 6.451], [8.214, 8.178, 3.848], [6.504, 0.752, 6.596], [10.495, 2.501, 0.62], [9.048, 3.108, 6.014], [1.473, 10.107, 9.994], [10.022, 7.665, 9.428], [2.211, 5.167, 9.644], [2.493, 7.375, 7.448], [5.608, 0.304, 3.764], [4.591, 4.02, 0.693]], "Zn": [[2.705, 1.186, 2.269], [4.015, 2.983, 7.661], [1.968, 4.763, 2.282], [10.291, 6.383, 6.153], [7.148, 2.515, 8.94], [9.819, 0.167, 7.649], [8.777, 0.958, 3.582], [8.097, 7.85, 7.141], [4.057, 7.856, 10.376], [6.773, 3.658, 3.577], [1.384, 4.12, 6.181], [1.216, 2.176, 8.388], [4.909, 0.324, 9.391], [2.933, 0.235, 6.887], [5.975, 9.119, 1.313], [0.412, 7.206, 1.553], [7.255, 9.414, 9.213], [10.523, 10.185, 2.006], [0.434, 9.16, 4.987], [9.764, 4.828, 3.301], [6.807, 6.002, 9.266], [9.865, 4.581, 8.871], [7.349, 1.13, 0.897], [1.12, 1.418, 5.157], [8.114, 6.344, 1.367], [2.571, 6.499, 4.634], [7.532, 3.956, 0.686]]}}, "run_times": ["melt and quench on the learned potential PET-MAD-S 1.6 (with VASP's single points, to correct its pressure), 6 runs (97 to 99 atoms): 2,576 to 3,865 s each on 16 vCPUs (AMD EPYC).", "r²SCAN+rVV10 relaxation in VASP, 6 runs (97 to 99 atoms): 694 to 5,976 s each on 16 vCPUs (AMD EPYC).", "r²SCAN response to a field in VASP, 4 runs (97 to 99 atoms): 1,524 to 2,760 s each on 16 vCPUs (AMD EPYC, Intel Xeon).", "r²SCAN+rVV10 force constants in VASP, 4 runs (97 to 99 atoms): 1,413 to 1,577 s each on 16 vCPUs (AMD EPYC).", "r²SCAN+rVV10 elastic constants in VASP, 6 runs (97 to 99 atoms): 2,118 to 7,872 s each on 16 vCPUs (AMD EPYC, Intel Xeon).", "HSE06 levels in VASP, 4 runs (97 to 99 atoms): 198 to 494 s each on 16 vCPUs (AMD EPYC, Intel Xeon).", "r²SCAN optical spectrum in VASP, 4 runs (97 to 99 atoms): 1,445 to 2,102 s each on 16 vCPUs (AMD EPYC, Intel Xeon)."]}